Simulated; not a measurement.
{"formula": "UAu2In", "space_group": "Fm-3m", "property": "relaxed structure and formation energy", "method": {"name": "r²SCAN", "program": "dft", "known_error": "On compounds of Pa to Cm in our tests, with or without rVV10, it missed over 50 measured formation enthalpies by 0.07 to 0.08 eV per atom and 147 volumes by 2.2% on average."}, "notes": ["A learned potential took the relaxation's first steps, and DFT finished it. No distortion of lower symmetry was looked for, except any that an order of spins or orbitals brings, so the crystal may be unstable against one.", "The values with spin–orbit coupling rest on a further run, with no atom moved and the spins started along c. All the others leave it out. With Pa to Cm we haven't tested the coupling's effect on the formation energy, which can differ much between functionals.", "The hull is built from a list of measured and predicted phases of these elements, in the same method. Most of those were relaxed by a learned potential and then loosely by DFT, which in a few left the potential's cell as it was.", "In our tests the cohesive energies of 22 transition metals missed by 0.4 eV per atom on average, and a compound carries its elements' errors in proportion.", "In our tests the cohesive energies of Th to Cm missed by up to 1 eV per atom.", "The states at the Fermi level are averaged over about 0.1 eV.", "The formation energy is relative to α-U, fcc Au and tetragonal In.", "Our list of phases has no other structure of this formula, so none was compared.", "A partly filled 5f shell has several states in r²SCAN, and a calculation can end in one that is up to 0.1 eV per atom above the lowest, with another gap and another ranking of the magnetic orders. In our tests, r²SCAN's volumes for metals with moments on uranium ran from 4% too small to 7% too large.", "The moments on uranium are the spins alone, without the orbital moment, which opposes the spin and is usually as large or larger. The real moments on uranium, and their order, may be quite different, and in many such metals they vanish.", "Uranium has no stable isotope, so this crystal is radioactive.", "DFT can miss strong correlation in the 5f bands of uranium, so the real states at the Fermi level may be quite different.", "r²SCAN can give a metal moments that are too large, or that the real one lacks, and can choose the wrong order."], "caution": "Some of these results are doubtful; see the notes after them.", "values": {"formation_energy_eV_per_atom": -0.476, "energy_above_hull_meV_per_atom": 0, "cohesive_energy_eV_per_atom": 4.15, "band_gap_eV": 0.0, "states_at_fermi_level_per_eV_per_atom": 0.58, "unenhanced_sommerfeld_coefficient_mJ_per_K2_per_mol_of_atoms": 1.36, "density_g_per_cm3": 14.13, "volume_Å3_per_atom": 21.93, "magnetic_order": "antiferromagnetic", "kind_of_order_is_decided_in_this_method": true, "net_moment_μB_per_formula_unit": 0.0, "formation_energy_with_spin_orbit_eV_per_atom": -0.474, "band_gap_with_spin_orbit_eV": 0.0, "states_at_fermi_level_with_spin_orbit_per_eV_per_atom": 0.69, "dimensions_of_bonding": 3, "is_polar": false, "nearest_neighbours_Å": {"Au–In": 3.05, "U–Au": 3.05}, "neighbours": {"U": "8 Au at 3.05 Å and 6 In at 3.53 Å", "Au": "4 In at 3.05 Å, 4 U at 3.05 Å and 6 Au at 3.53 Å", "In": "8 Au at 3.05 Å and 6 U at 3.53 Å"}, "lowest_mixture_of_other_formulas": [{"formula": "U2Au3In", "space_group": "C2/c", "share_of_atoms": 0.5, "formation_energy_eV_per_atom": -0.457, "structure_is_by_analogy": true}, {"formula": "AuIn2", "space_group": "Fm-3m", "share_of_atoms": 0.25, "formation_energy_eV_per_atom": -0.312, "structure_is_from": "the Materials Project"}, {"formula": "UAu2", "space_group": "P6/mmm", "share_of_atoms": 0.25, "formation_energy_eV_per_atom": -0.482, "structure_is_from": "the Materials Project"}], "energy_above_that_mixture_meV_per_atom": -49}, "measured": ["Measured at an unlisted temperature: a = 6.969 Å (Journal of Magnetism and Magnetic Materials 76, 231, 1988; COD 1510434). The relaxed volume is 3.7% larger.", "Measured: Sommerfeld coefficient 15 mJ/(K²·mol of atoms) (MnCu2Al type, low-temperature C/T, lowest T or extrapolated to 0 K).", "Measured: band gap 0 eV (MnCu2Al type, a metal, no gap).", "Measured: volume 21.15 Å³/atom (diffraction)."], "structure": {"cell": {"a": 7.054}, "sites": [["U", "4a", 0, 0, 0], ["Au", "8c", 0.25, 0.25, 0.25], ["In", "4b", 0.5, 0.5, 0.5]], "relaxed_in": "r²SCAN", "before_relaxation": {"source": "a measured one from the Crystallography Open Database", "space_group": "Fm-3m", "cell": {"a": 6.969}, "sites": [["U", "4a", 0, 0, 0], ["Au", "8c", 0.25, 0.25, 0.25], ["In", "4b", 0.5, 0.5, 0.5]]}}, "notes_on_the_results": {"notes": ["The relaxed crystal is itself among the listed phases, one from the Materials Project, and the Materials Project or the COD lists a sample in its space group.", "In its magnetic order, a distortion strains the crystal by up to 1.8%, which is averaged out in the structure that is given."]}, "run_times": {"relaxation_and_ground_state": ["r²SCAN single point, 9 runs: from 8 s (4 atoms, 5×5×5 k-mesh, spin-polarised) to 2.2 min (8 atoms, 490 k-points, spin-polarised) on 4 vCPUs (AMD EPYC), summing to 6.8 min.", "r²SCAN relaxation (4 atoms, 432 k-points, spin-polarised, 5 steps): 56 s on 4 vCPUs (AMD EPYC).", "r²SCAN relaxation, 3 runs (spin-polarised): from 35 s (8 atoms, 216 k-points, 5 steps) to 51 s (4 atoms, 14×14×14 k-mesh, 4 steps) on 16 vCPUs (AMD EPYC), summing to 2.2 min.", "r²SCAN single point with band energies (8 atoms, 490 k-points, bands at 144 k-points, spin-polarised): 26 s on 16 vCPUs (AMD EPYC).", "r²SCAN single point with density of states (8 atoms, 108 k-points, 864-point k-mesh for the density of states, spin-polarised): 17 s on 16 vCPUs (AMD EPYC).", "r²SCAN+SOC single point with density of states (8 atoms, 108 k-points, 864-point k-mesh for the density of states): 2.1 min on 16 vCPUs (AMD EPYC).", "Together these used 1.9 vCPU-hours."]}}